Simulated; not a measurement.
{"formula": "Rb4Ge(P2S6)2", "space_group": "C2/c", "property": "effective masses", "method": {"name": "r²SCAN+rVV10 without spin–orbit coupling or phonons, as the bare bands' conductivity masses, averaged over each edge's carriers at 300 K", "program": "The DFT code and BoltzTraP2 26.3.1", "known_error": "We have no test on bands as narrow as its holes', whose masses depend strongly on the functional, and whose real carriers often hop as small polarons, while in our tests the electrons' masses of 12 semiconductors were 8% off HSE06's."}, "notes": ["A carrier's mass is the harmonic mean over directions.", "The distance to the next band is the least at one k-point, among the states within 0.1 eV of the edge.", "Coordinates of k are in the reciprocal axes of the conventional cell.", "The remaining notes are on the crystal's structure and ground state.", "The gap in r²SCAN+rVV10 is typically 20 to 30% too narrow, by our tests."], "caution": "Some of these results are doubtful; see the notes after them.", "values": {"electron_mass_mₑ": 2.5, "electron_masses_by_direction_mₑ": {"at 17° from [101]": 1.7, "at 19° from [10−1]": 2.4, "along b": 5.2}, "electron_density_of_states_mass_mₑ": 3.0, "effective_density_of_conduction_states_at_300_K_per_cm3": 1.3e+20, "conduction_bottom_at": "near k = (0, 0.08, 0)", "distance_to_the_next_conduction_band_eV": 0.0, "hole_mass_mₑ": 4.4, "hole_masses_by_direction_mₑ": {"along [10−1]": 2.4, "at 26° from the normal to the bc plane": 6.4, "along b": 9.5}, "hole_density_of_states_mass_mₑ": 5.6, "effective_density_of_valence_states_at_300_K_per_cm3": 3.3e+20, "valence_top_at": "near k = (0.48, 0, −0.48)", "distance_to_the_next_valence_band_eV": 0.0}, "structure": {"cell": {"a": 12.175, "b": 7.989, "c": 23.532, "beta": 100.16}, "sites": [["Rb", "8f", 0.0913, 0.0756, 0.1874], ["Rb", "8f", 0.1873, 0.4783, 0.5479], ["Ge", "4e", 0, 0.5268, 0.25], ["P", "8f", 0.0913, 0.2959, 0.8726], ["P", "8f", 0.1483, 0.4357, 0.3843], ["S", "8f", 0.0442, 0.2997, 0.4204], ["S", "8f", 0.0693, 0.3414, 0.6809], ["S", "8f", 0.0705, 0.2141, 0.9484], ["S", "8f", 0.1425, 0.3686, 0.2936], ["S", "8f", 0.1843, 0.1656, 0.8267], ["S", "8f", 0.1938, 0.0624, 0.5779]], "relaxed_in": "r²SCAN+rVV10", "starting_structure": "a measured one from the Crystallography Open Database"}, "ground_state": {"method": "r²SCAN+rVV10", "program": "dft", "energy_above_hull_meV_per_atom": 0, "magnetic_order": "none"}, "notes_on_the_results": {"notes": ["A check of the slopes at some points suggests that the interpolation makes the holes about 12% too heavy."]}, "run_times": {"this_property": ["r²SCAN+rVV10 single point with band energies, 6 runs (42 atoms, 12 k-points): from 14 s (bands at 2 k-points) to 2.6 min (bands at 320 k-points) on 16 vCPUs (AMD EPYC), summing to 8.1 min.", "BoltzTraP2, band interpolation and Boltzmann transport (42 atoms, 15 bands, 217 irreducible k-points): 4 s on 4 vCPUs (Intel Xeon).", "Together these used 2.2 vCPU-hours."]}}